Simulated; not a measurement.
{"subject": "Diffusion of one Ru adatom on Co(0001) with Cr in a quarter of its top layer", "series": ["Adatoms on Co(0001) with Cr in a quarter of its top layer, in which the adatom changes", "Ru adatoms on Co(0001), with a solute in a quarter of its top layer, in which the solute changes"], "substrate": "The cell has Co₆₀Cr₄ and one adatom, in 10.06 × 10.06 Å at 60°, and is 22.0 Å high. It was cut from the hcp crystal (a = 2.516 Å in RPBE, and r²SCAN+rVV10's c/a of 1.626), with close-packed rows along x, and its lowest 32 atoms are held. The added element's arrangement is a chosen model, p(2×2), and wasn't compared with others, such as mixed, clustered or misfitted ones. In RPBE the slab's moments of over 0.3 μB are of both signs. The clean slab was relaxed in each semilocal method, also from one random shake, which found nothing lower by over 0.02 eV. No other reconstruction was tried, whatever the real face does.", "method": {"RPBE": "Plane-wave PAW in the DFT code, with a cutoff of 420 eV (the middle of a smooth one), 3 × 3 k-points centred on Γ, Gaussian smearing of 0.15 eV extrapolated to zero, and a dipole correction. Spin is collinear, with a free moment. Each site and saddle is converged to 0.03 eV/Å on DFT's own forces, and each saddle's DFT curvature along its path is negative or nearly zero, unless a doubt says otherwise. Forces had an SCF tolerance of 1e-6 eV an atom, which is looser than the default. Each energy had the default, and the program's search for lower electronic states. In a magnetic slab that search keeps the order of the slab's moments.", "r²SCAN+rVV10": "Converged in the same way at its own lattice constant (-2.1%), with a cutoff of 510 eV. RPBE's points didn't give its barriers, so it had a search of its own, from those paths.", "search": "The learned potential PET-OMat-S v1.0.0, corrected to this case's 25 RPBE points, proposed the structures. From 10 unlike places it found 4 sites and traced 6 paths between sites, and 5 exchanges with one surface atom, of which DFT followed the lowest if it came within about 0.6 eV of the hops. Every energy here is DFT's, but which sites a saddle joins, and the stability of each point in other directions, rest on that corrected potential. An exchange that DFT didn't follow can still end far below the adatom's lowest site.", "left_out": "The energies have no zero-point or thermal part, and no spin–orbit coupling. The cell is neutral, and the surface has no defects but those named."}, "known_errors": ["No measurement on a strained, capped, alloyed or partly covered metal was compared. Against 87 measured barriers on flat faces, mostly of metals, r²SCAN+rVV10's median error is 26% (0.08 eV), more often too high than too low, which misses our mark of 20%. Between cases that share an adatom or a substrate and differ by over 0.1 eV, it has the right order in 169 of 186 pairs, with a mean error of 47% of the mean difference. The measurements have errors too, and those of different laboratories sometimes differ severalfold. On the 67 that all three have, the median errors are 25% in r²SCAN+rVV10, 26% in PBEsol and 19% in RPBE.", "Against 26 measured adsorption energies of metal atoms, nearly all on metals, r²SCAN+rVV10's median error is 26% (0.53 eV; always guessing the measured median gives 15%), and it binds too strongly in 21. That misses our mark of 10%.", "A harder search from other starts, begun on another potential, was made for 24 random cases of this sort. It changed none of 31 barriers by over 0.03 eV, and 2 more had a value in only one of the searches. Rearranged structures are only met by chance, and it met one over 0.1 eV below the usual search's lowest in 1 of those cases. In one its lowest site was 1.6 eV (20%) higher.", "In 15 random cases on flat metals, two more layers with a finer k-mesh and more vacuum changed barriers by a mean of 0.01 eV (2% of their mean size) and at most 0.03 eV, and adsorption energies by a mean of 0.04 eV (1% or less of their mean size) and at most 0.14 eV. In 1 case the larger cell gave no barrier. In one more the two cells' lowest sites were unlike structures, 2.8 eV apart.", "In 11 random cases on flat metals, a wider cell changed barriers by a mean of 0.01 eV (3% of their mean size) and at most 0.07 eV, and adsorption energies by a mean of 0.04 eV (1% of their mean size) and at most 0.11 eV. In one more the two cells' lowest sites were unlike structures, 1.1 eV apart."], "meanings": "An adsorption energy is from the clean slab and the free atom, and is negative where the atom binds. A barrier for hopping is the highest saddle on the lowest route that was found from the adatom's lowest site to a copy of it, less that site's energy. A structure counts as rearranged, and not as a site, if an atom of the slab has left its place, or if the adatom lies over 2 Å below where it would touch the slab from above (by covalent radii).", "energies_eV": {"barrier for hopping, in the easiest direction": {"RPBE": 0.177, "r²SCAN+rVV10": 0.643}, "adsorption energy": {"RPBE": -4.568, "r²SCAN+rVV10": -5.329}}, "rates_per_second": {"about": "At 25, 100, 250 and 400 °C, for crossing one copy of that saddle from the site that its barrier counts from, by transition-state theory with no tunnelling or recrossing. Every method takes RPBE's prefactors, which treat the adatom alone, on a held slab, as a quantum harmonic oscillator. The prefactors haven't been checked against measurements, and an error of 0.1 eV in a barrier changes a rate 49-fold at 25 °C and 5.6-fold at 400 °C.", "hopping, in the easiest direction": {"prefactor": "2.4e12, 2.4e12, 2.4e12, 2.4e12 (from vibrations of 2.5, 2.9 and 6.1 THz at the site, and 3.3 and 5.7 THz across the saddle)", "RPBE": "2.4e9, 9.7e9, 4.7e10, 1.1e11", "r²SCAN+rVV10": "3.2e1, 4.9e3, 1.5e6, 3.6e7"}}, "routes_in_RPBE": {"barrier for hopping, in the easiest direction": "Routes of this height span the whole plane. On the corrected potential one of them has 4 moves, of 1.7, 1.7, 1.2 and 1.2 Å, and advances by (-2.5, 4.4) Å."}, "sites_and_saddles_in_RPBE": {"lowest site": {"place": "0.2 Å from an hcp hollow (above an atom of the second layer)", "nearest_neighbours_A": "1 Cr at 2.13, 2 Co at 2.38", "height_over_the_clean_slab's_outermost_atom_A": 1.59, "most_displaced_atom_of_the_slab": "Cr, by 0.12 Å", "adatom's_Bader_charge_e": -0.26, "adatom's_Hirshfeld_moment_muB_along_the_top_layer's": 0.93, "change_in_the_work_function_eV": -0.41, "atoms_around_the_adatom_A": "Ru 0.00 0.00 0.00; Cr -1.17 -0.67 -1.65; Co 0.18 1.63 -1.73; Co 1.50 -0.66 -1.73; Co 0.18 -2.78 -1.75; Co -2.32 1.54 -1.75; Co 2.71 1.57 -1.75; Co 0.18 0.11 -3.73; Co -3.59 -0.63 -1.78; Co -2.34 -2.80 -1.77"}, "saddle of the hop": {"energy_over_the_lowest_site_eV": 0.177, "place": "0.2 Å from a bridge", "nearest_neighbours_A": "2 Co at 2.32, 1 Co at 2.60, 1 Cr at 2.70", "height_over_the_clean_slab's_outermost_atom_A": 1.64, "most_displaced_atom_of_the_slab": "Cr, by 0.22 Å", "adatom's_Bader_charge_e": -0.24, "adatom's_Hirshfeld_moment_muB_along_the_top_layer's": 1.75, "change_in_the_work_function_eV": -0.41, "adatom's_rough_share_of_the_motion_along_the_path": 0.92, "atoms_around_the_adatom_A": "Ru 0.00 0.00 0.00; Co 0.53 -1.28 -1.86; Co -0.85 1.10 -1.86; Co 1.70 0.98 -1.71; Cr -1.98 -1.14 -1.43; Cr 2.99 -1.18 -1.57; Cr 0.47 3.18 -1.57; Co -0.80 -0.46 -3.78; Co -0.79 -3.37 -1.82; Co -3.32 1.00 -1.82; Co 1.73 -0.45 -3.78; Co 0.47 1.73 -3.78"}, "other site 1": {"energy_over_the_lowest_site_eV": 0.043, "place": "an hcp hollow (above an atom of the second layer)", "nearest_neighbours_A": "3 Co at 2.36", "height_over_the_clean_slab's_outermost_atom_A": 1.63, "most_displaced_atom_of_the_slab": "Cr, by 0.09 Å", "adatom's_Bader_charge_e": -0.22, "adatom's_Hirshfeld_moment_muB_along_the_top_layer's": 1.81, "change_in_the_work_function_eV": -0.41, "atoms_around_the_adatom_A": "Ru 0.00 0.00 0.00; Co 0.00 1.53 -1.80; Co 1.32 -0.77 -1.80; Co -1.33 -0.77 -1.80; Cr 2.49 1.44 -1.54; Cr 0.00 -2.87 -1.54; Cr -2.49 1.44 -1.54; Co 0.00 0.00 -3.76"}, "other site 2": {"energy_over_the_lowest_site_eV": 0.153, "place": "an fcc hollow (above no atom of the second layer)", "nearest_neighbours_A": "3 Co at 2.37", "height_over_the_clean_slab's_outermost_atom_A": 1.65, "most_displaced_atom_of_the_slab": "Cr, by 0.13 Å", "adatom's_Bader_charge_e": -0.21, "adatom's_Hirshfeld_moment_muB_along_the_top_layer's": 1.87, "change_in_the_work_function_eV": -0.42, "atoms_around_the_adatom_A": "Ru 0.00 0.00 0.00; Co -1.31 0.76 -1.82; Co 0.01 -1.52 -1.82; Co 1.32 0.76 -1.82; Cr -2.48 -1.44 -1.52; Cr 0.01 2.88 -1.52; Cr 2.50 -1.44 -1.53; Co -1.26 -0.73 -3.79; Co 0.01 1.46 -3.79; Co 1.27 -0.73 -3.79"}}, "in_the_other_searches": {"r²SCAN+rVV10": {"lowest site": {"place": "an fcc hollow (above no atom of the second layer)", "nearest_neighbours_A": "3 Co at 2.37", "size_of_the_adatom's_moment_muB": 2.13}, "saddle of the easiest hop": {"place": "0.3 Å from a bridge", "nearest_neighbours_A": "1 Cr at 2.22, 1 Co at 2.26", "size_of_the_adatom's_moment_muB": 1.84}}}, "clean_surface": {"work_function_eV": {"RPBE": 4.63, "r²SCAN+rVV10": 4.86}, "top_layer's_d_band_centre_from_the_Fermi_level_eV": {"RPBE": {"Co": -1.42, "Cr": -0.15}}, "largest_Hirshfeld_moment_of_an_atom_muB": {"RPBE": 3.11, "r²SCAN+rVV10": 3.6}}, "free_atom": {"moment_muB": {"RPBE": 4.0, "r²SCAN+rVV10": 4.0}}, "run_times": ["r²SCAN+rVV10 relaxation of a bulk metal in the DFT code (2 atoms): 14 s on 8 vCPUs (AMD EPYC).", "r²SCAN+rVV10 relaxation of a clean slab (64 atoms): 948 s on 16 vCPUs (AMD EPYC 9755).", "RPBE relaxation of a bulk metal in the DFT code (2 atoms): 13 s on 8 vCPUs (AMD EPYC).", "RPBE relaxation of a clean slab, 2 runs (64 atoms): 103 to 245 s each on 16 vCPUs (AMD EPYC 9755, Intel Xeon 6975P-C).", "search for sites and paths on the learned potential PET-OMat-S v1.0.0 (65 atoms): 281 s on 8 vCPUs (AMD EPYC).", "RPBE single points that steer the search in the DFT code, 5 runs (65 atoms): 57 to 199 s each on 16 vCPUs (AMD EPYC, AMD EPYC 9R45, Intel Xeon 6975P-C).", "search for sites and paths on the learned potential PET-OMat-S v1.0.0, corrected to the DFT points so far, 6 runs (65 atoms): 138 to 434 s each on 8 vCPUs (AMD EPYC).", "RPBE points that settle a minimum, and its search for lower states, in the DFT code, 3 runs (65 atoms): 218 to 603 s each on 16 vCPUs (AMD EPYC 9755, Intel Xeon).", "RPBE points that settle a saddle, and its search for lower states, in the DFT code, 3 runs (65 atoms): 237 to 305 s each on 16 vCPUs (AMD EPYC).", "RPBE single point of a clean slab, with the search for lower states, in the DFT code (64 atoms): 153 s on 16 vCPUs (AMD EPYC 9R45).", "RPBE states of a free atom in the DFT code (1 atoms): 16 s on 8 vCPUs (AMD EPYC).", "RPBE single points for the adatom's vibrations in the DFT code, 2 runs (65 atoms): 247 to 680 s each on 16 vCPUs (AMD EPYC, AMD EPYC 9755).", "r²SCAN+rVV10 single point of a clean slab, with the search for lower states, in the DFT code (64 atoms): 364 s on 16 vCPUs (AMD EPYC).", "r²SCAN+rVV10 states of a free atom in the DFT code (1 atoms): 43 s on 8 vCPUs (AMD EPYC).", "r²SCAN+rVV10 points that settle a minimum, and its search for lower states, in the DFT code, 3 runs (65 atoms): 468 to 899 s each on 16 vCPUs (AMD EPYC, AMD EPYC 9755, Intel Xeon).", "r²SCAN+rVV10 points that settle a saddle, and its search for lower states, in the DFT code, 2 runs (65 atoms): 371 to 1,469 s each on 16 vCPUs (Intel Xeon).", "r²SCAN+rVV10 single points that steer the search in the DFT code, 4 runs (65 atoms): 67 to 497 s each on 16 vCPUs (AMD EPYC, Intel Xeon, Intel Xeon 6975P-C)."]}